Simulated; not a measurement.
{"fragment": "Ir(CH3C(O)CHC(CH2)O)(CO)2", "formula": "IrC7H6O4", "face": "IrAl(110)", "about": "Part of a network of reactions for the thermal atomic layer deposition of IrAl on itself. The slab was cut from the crystal at rev-vdW-DF2's lattice (a = 3.006 Å), and is 6.5 Å thick, with its lowest 50% of atoms held and Al and Ir outermost. In rev-vdW-DF2 it had the lowest surface energy, by only 1 to 3%, of 8 endings of 5 low-index faces that aren't polar, each in its smallest cell, at chemical potentials midway between those of the film's equilibria with its two neighbouring solids. In rev-vdW-DF2's tests of this slab with Cl, CO and an adatom, a finer k-mesh than the energies' moved an energy of adsorption by up to 0.04 eV (2.2%), a wider cell (where the site was the same) by 0.02 eV (1.0%), and more held layers by 0.08 eV (4.1%), where the percentages are of those energies' mean size.", "method": "Plane-wave PAW DFT. rev-vdW-DF2 made the structures and vibrations, from starts that learned potentials proposed, and r²SCAN+rVV10, optB88-vdW and RPBE are single points on those structures. optB88-vdW is close kin to rev-vdW-DF2, so their agreement shows little, and RPBE has no dispersion, so it binds large fragments too weakly. A star marks what is adsorbed. Each fragment is alone in its cell on a clean face, where a film that grows is crowded and rough. Energies are electronic, with no zero-point energy unless they say so. The slab is Al56Ir56, with its lowest 56 atoms held, in a cell of 1.79 nm² by 25 Å, with a dipole correction. Its k-mesh is 2×2 shifted for structures and 2×2 shifted for energies, which are extrapolated from a Gaussian smearing of 0.2 eV. Each energy had a search for lower electronic states. rev-vdW-DF2's also tested for a magnet, and the other methods have spin only where it found one. Free molecules and solids were relaxed in rev-vdW-DF2 too, in cells and meshes of their own, and each method has one cutoff for them and the slab. Atoms count as bonded within 1.22 times the sum of their covalent radii plus 0.1 Å, and hollows of different stacking aren't told apart. Wavenumbers are with the slab held still, so by the reduced mass the stretch of a bond to one of its atoms is too low, by up to about half where that atom is much the lighter.", "search": "The learned potential PET-MAD relaxed 112 starts, which were made by docking it at random sites. It then tried 96 changes to the lowest. Another learned potential relaxed 144 more starts. DFT relaxed 4 of the proposed structures.", "known_errors": ["Against 9 binding energies of H, O and small molecules on Ru, Rh and Ir, derived from measurements, the mean absolute error was 0.33 eV (29% of the mean size) in rev-vdW-DF2, 0.49 (43%) in r²SCAN+rVV10, 0.33 (29%) in optB88-vdW and 0.29 (25%) in RPBE. In rev-vdW-DF2, all of them were too strong. RPBE's error is mostly that of NH₃ and two alkanes, which it binds too weakly or not at all. In rev-vdW-DF2, 7 differences between them of over 0.2 eV (0.61 on average) were 25% off, and 100% had the right sign. So rev-vdW-DF2 missed our pass mark (0.2 eV and 25%, with differences under 50% off and 85% right in sign). Trends between faces are barely tested. No measured case had a halogen, a precursor or a large ligand, or was on Mo or a compound.", "In all 26 whole reactions that were checked against tabulated enthalpies (of metal halides, carbonyls and RuO₄), all four methods put the way from the gaseous precursor to the film too far uphill, by a mean 1.6 to 1.9 eV a molecule (47% to 57% of the mean size). Their spread doesn't show this error, and how it's shared among the steps is unknown.", "A random 75 early fragments were searched again, about three times as hard and from another seed. In rev-vdW-DF2 that found a state over 0.1 eV lower (3% of a mean formation energy) in 6 of them, by at most 0.8 eV. The larger ones among them had had about 50 to 65 starts on PET-MAD, where later ones have 112."], "first_starts_that_became_something_else_on_PET-MAD": {"Ir(CH3C(O)CHC(CH2)O)(CO)* + CO*": 5, "Ir(CO)2* + CH3C(O)CHC(CH2)O*": 4, "Ir(CH3C(O)CHC(CH2)O)C(CO)* + O*": 1, "Ir(CH3C(O)CC(CH2)O)(CO)2* + H*": 1, "others": 3}, "formation_energy_eV": {"reaction": "Ir(solid) + 7 CH4(g) + 4 H2O(g) → Ir(CH3C(O)CHC(CH2)O)(CO)2* + 15 H2(g)", "rev-vdW-DF2": 7.09, "r²SCAN+rVV10": 7.99, "optB88-vdW": 6.74, "RPBE": 10.1, "range": "3.36 eV, 42% of their mean size (1.25 eV without RPBE)", "signs": "agree"}, "in_rev-vdW-DF2": {"bonded": "Ir to 1 Al and 2 Ir; C to 1 Ir (×3); C to 1 Al and 1 Ir; O to 1 Al (×2)", "bonds_to_the_slab_Å": {"Ir1–Al(s)": [2.43], "Ir1–Ir(s)": [2.66, 2.84], "C2–Ir(s)": [2.24], "C5–Ir(s)": [2.36], "C5–Al(s)": [2.51], "O6–Al(s)": [1.92], "C7–Ir(s)": [2.24], "O14–Al(s)": [1.85], "C15–Ir(s)": [2.04]}, "own_bonds_Å": {"C2–C5": 1.41, "Ir1–O6": 2.23, "C5–O6": 1.39, "C5–C7": 1.49, "C7–C9": 1.43, "C9–C10": 1.5, "C9–O14": 1.31, "Ir1–C15": 2.02, "C15–O16": 1.19, "Ir1–C17": 1.89, "C17–O18": 1.16}, "bader_charge_e": -1.8, "bader_charges_e": {"Ir1": 0.04, "C2": -0.1, "C5": 0.43, "O6": -1.22, "C7": -0.1, "C9": 0.67, "C10": 0.01, "O14": -1.3, "C15": 0.76, "O16": -1.09, "C17": 0.92, "O18": -1.1}, "work_function_eV": {"clean": 5.18, "with_it": 5.04}, "d_band_centre_of_the_bonded_atoms_when_clean_eV": -1.7, "largest_move_of_a_slab_atom_Å": 0.32, "poses_and_their_eV_above_it_on_the_structures_mesh": [["Ir to 1 Al and 2 Ir; C to 1 Ir (×3); C to 1 Al and 1 Ir; O to 1 Al (×2)", 0.0], ["Ir to 1 Al and 2 Ir; C to 1 Ir (×4)", 0.24], ["Ir to 1 Al and 2 Ir; C to 1 Ir (×4); C to 1 Al and 1 Ir; O to 1 Al", 0.29], ["Ir to 1 Al and 1 Ir; C to 1 Ir (×3); O to 1 Al", 0.35]], "structure_Å": "Ir1 0.00 0.00 1.88; C2 1.24 -3.24 2.12; H3 1.67 -4.14 2.55; H4 1.74 -2.31 2.39; C5 -0.16 -3.21 1.92; O6 -0.90 -2.04 1.89; C7 -1.06 -4.39 2.03; H8 -2.00 -4.14 2.54; C9 -0.60 -5.72 2.30; C10 -1.44 -6.66 3.11; H11 -1.29 -7.70 2.79; H12 -2.51 -6.40 3.09; H13 -1.08 -6.59 4.15; O14 0.63 -6.11 2.07; C15 0.34 1.99 1.93; O16 0.25 2.79 2.80; C17 1.16 -0.18 3.35; O18 1.93 -0.25 4.22; Al(s) 1.10 -0.79 -0.14; Ir(s) 0.83 1.92 -0.04; Ir(s) -1.56 0.32 -0.26; Ir(s) 1.05 -3.40 -0.10; Al(s) -1.59 -2.22 0.11; Ir(s) -1.50 -4.95 -0.10; Al(s) 1.08 -5.98 0.28"}, "run_times": ["a search for a fragment's poses with the learned potential PET-MAD (130 atoms): 1,277 s on 16 vCPUs (AMD EPYC).", "relaxations with a learned potential, and not DFT (130 atoms): 34 s on one shared H100.", "rev-vdW-DF2 relaxation of a slab, 5 runs (112 to 130 atoms): 81 to 762 s each on 16 vCPUs (AMD EPYC, Intel Xeon).", "rev-vdW-DF2 single point on a slab, with a search for lower electronic states, 3 runs (112 to 130 atoms): 57 to 543 s each on 16 vCPUs (AMD EPYC).", "r²SCAN+rVV10 single point on a slab, with a search for lower electronic states, 2 runs (112 to 130 atoms): 245 to 283 s each on 16 vCPUs (AMD EPYC).", "optB88-vdW single point on a slab, with a search for lower electronic states, 2 runs (112 to 130 atoms): 63 to 75 s each on 16 vCPUs (AMD EPYC).", "RPBE single point on a slab, with a search for lower electronic states, 2 runs (112 to 130 atoms): 48 to 50 s each on 16 vCPUs (AMD EPYC).", "rev-vdW-DF2 force constants of an adsorbate by finite differences in the DFT code, 3 runs (130 atoms): 2,851 to 5,110 s each on 16 vCPUs (Intel Xeon)."]}